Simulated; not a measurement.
{"material": "amorphous Tm₀.₇B₀.₃O₁.₅ on 4H-SiC", "family": "amorphous insulators on GaN and silicon carbide", "design": {"channel": "4H-SiC", "host": "Tm", "guest": "B", "share": 0.3, "nitrogen": 0}, "what": "band alignment of amorphous Tm₀.₇B₀.₃O₁.₅ on 4H-SiC(0001)", "method": "The line-up is the mean of 10 stacks in r²SCAN, and the insulator's edges are the median of 6 vibrating cells in dielectric-dependent PBE0. All were quenched with the learned potential PET-MAD. The channel's edges are HSE06's, with spin–orbit coupling. The code is our DFT code, but for the channel's lattice and spin–orbit shift and the permittivity, which are VASP's. The interfaces are abrupt, with no interlayer. A stack has a gap if r²SCAN gives it over 0.3 eV at its one k-point. The others are averaged in, and the barriers are unsound if they are the majority. The optical permittivity is from r²SCAN in VASP.", "check_against_measurements": {"summary": "Barriers for holes were compared with 18 photoemission values from three groups, mostly of simple oxides on GaN. A change of insulator within one group's values was 0.63 eV off, against 1.03 eV for predicting no change, but among the metal oxides alone it was hardly better than predicting no change. Barriers for electrons failed the same check (1.6 eV off, no better than no change), and oxynitrides, the interface's own dipole and the other properties are unchecked.", "properties": {"barrier for holes": {"bar": "missed, with an error in a change of 0.63 eV, where 0.5 was allowed and predicting no change gives 1.03", "least_change_taken_as_resolved": "0.65 eV"}}, "failed": {"barrier for electrons": "an error in a change of 1.63 eV, against a bar of 0.50 and 1.60 for predicting no change"}}, "known_limit": "Against 12 measured cases on GaN and SiC, ten of this method's conduction edges were within about 0.8 eV, as often high as low. MgO's was about 3 eV too low, and that of an oxide of Al and Ti 1.5 eV too high. So a change in the barrier for electrons between insulators was no better than predicting none. Where our DFT code holds a lanthanide's 4f shell in the core, it uses pslibrary's PAW files with an added f projector. That projector was set by agreement with VASP, so a repeat in VASP isn't wholly independent.", "caveats": ["The learned potential treated Tm as Lu. DFT has Tm with its 4f shell in the core, so the edges leave out any 4f levels.", "By our own rule, a cell is partly crystallised if its cations' strongest Bragg peak is over half a perfect crystal's. Glassy ones have 0.15 to 0.4 of it, and some lie between.", "The hybrid's gaps of these glasses can miss those of real films by about 2 eV either way. Silica's is 9.9 eV against a measured 8.9 (Afanas'ev and Stesmans, 2000), and MgO's barriers on GaN are 2.3 eV for holes and 0.1 for electrons, against a measured 1.2 and 2.8 (Supardan and colleagues, 2019)."], "percent_of_stacks_with_a_gap": 100.0, "channel_gap_ev": 3.137, "values": {"electron_barrier_ev": 1.005, "hole_barrier_ev": 2.368, "insulator_gap_ev": 6.51, "density_g_cm3": 7.548, "optical_permittivity": 3.372}, "standard_errors_of_sampling": {"electron_barrier_ev": 0.179, "hole_barrier_ev": 0.169, "insulator_gap_ev": 0.071, "density_g_cm3": 0.044, "optical_permittivity": 0.027}, "partly_crystallised_but_counted_with_the_rest": {"stacks": "0 of 10", "cells_of_the_glass": "0 of 6"}, "definitions": "The barrier for holes is the channel's valence edge less the insulator's, and that for electrons is the insulator's conduction edge less the channel's. By our own rule, the glass's valence edge passes over one filled level for every 20 anions, which in oxides usually puts it 0.2 to 0.7 eV under the highest, and with nitrogen can put it further. Its conduction edge passes over up to as many empty levels that are spread over fewer than ten atoms.", "run_times": ["r²SCAN and HSE06 on the channel's crystal in our DFT code (8 atoms): 8 s on 16 vCPUs (Intel Xeon).", "melt, quench and vibrations of the glass with PET-MAD, 6 runs (100 atoms): 1,548 to 2,704 s each on 4 vCPUs (AMD EPYC).", "r²SCAN relaxation of the glass in our DFT code, 6 runs (100 atoms): 203 to 672 s each on 16 vCPUs (Intel Xeon).", "levels of the glass in our DFT code, once with HSE06 and twice with dielectric-dependent PBE0, 6 runs (100 atoms): 227 to 476 s each on 16 vCPUs (Intel Xeon).", "melt and quench of the insulator on the channel with PET-MAD, 10 runs (280 atoms): 1,419 to 1,628 s each on 16 vCPUs (AMD EPYC).", "r²SCAN relaxation of the stack in our DFT code, 10 runs (376 atoms): 311 to 548 s each on 16 vCPUs (Intel Xeon)."]}